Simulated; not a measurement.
{"formula": "ScTaN2", "space_group": "R3m", "property": "Bader charges", "method": {"name": "r²SCAN, with Bader's analysis of the density", "program": "our DFT code", "known_error": "In our tests on over 100 crystals, our DFT code's and VASP's mean charges of an element differed by 0.01 e in the median, and by about 0.3 e at most, in perchlorates, where our DFT code's match a calculation with all the electrons."}, "notes": ["Sites are numbered by element in the order of the structure's list, and are given only where an element's atoms differ by 0.05 e or more.", "A Bader charge is not an oxidation state: in a salt it's usually smaller, and in an alloy it also counts how the atoms share the space.", "Our own script averages the atoms' charges, and gives any maximum of the density on a bond between two like atoms of a non-metal or metalloid to those atoms.", "Electrons between the atoms, as in an electride, count as an atom's unless the density has a maximum there.", "The values leave out spin–orbit coupling."], "caution": "The crystal's structure or ground state is in some doubt; see the notes after the results.", "values": {"mean_charges_e": {"Sc": 1.79, "Ta": 1.8, "N": -1.79}, "charges_of_unlike_sites_e": {"N1": -1.75, "N2": -1.84}, "mean_basin_volumes_Å3": {"Sc": 8.5, "Ta": 11.8, "N": 11.6}}, "structure": {"cell": {"a": 3.047, "c": 16.259}, "sites": [["Sc", "3a", 0, 0, 0], ["Ta", "3a", 0, 0, 0.1746], ["N", "3a", 0, 0, 0.4238], ["N", "3a", 0, 0, 0.5895]], "relaxed_in": "r²SCAN", "starting_structure": "a calculated one from the Alexandria database"}, "ground_state": {"method": "r²SCAN", "program": "our DFT code", "energy_above_hull_meV_per_atom": 103, "magnetic_order": "none"}, "notes_on_the_results": {"notes": ["The remaining notes are on the crystal's structure and ground state.", "The crystal lies 103 meV per atom above another structure of this formula, one from the Materials Project in space group P6_3/mmc.", "The ground state's bands, in r²SCAN, touch or overlap only slightly, and that functional can close a real gap."]}, "run_times": {"this_property": ["Our DFT code, r²SCAN single point with Bader charges (4 atoms, 5,324 k-points): 19 s on 4 vCPUs (AMD EPYC)."]}}